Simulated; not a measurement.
{"formula": "MnNiPt3", "space_group": "Cmcm", "property": "Bader charges", "method": {"name": "r²SCAN, with Bader's analysis of the density", "program": "our DFT code", "known_error": "In our tests on over 100 crystals, our DFT code's and VASP's mean charges of an element differed by 0.01 e in the median, and by about 0.3 e at most, in perchlorates, where our DFT code's match a calculation with all the electrons."}, "notes": ["Sites are numbered by element in the order of the structure's list, and are given only where an element's atoms differ by 0.05 e or more.", "A Bader charge is not an oxidation state: in a salt it's usually smaller, and in an alloy it also counts how the atoms share the space.", "Our own script averages the atoms' charges, and gives any maximum of the density on a bond between two like atoms of a non-metal or metalloid to those atoms.", "Electrons between the atoms, as in an electride, count as an atom's unless the density has a maximum there.", "The values leave out spin–orbit coupling.", "The remaining notes are on the crystal's structure and ground state.", "r²SCAN can give a metal moments that are too large, or that the real one lacks, and can choose the wrong order."], "structure": {"cell": {"a": 3.879, "b": 18.789, "c": 3.88}, "sites": [["Mn", "4c", 0, 0.1521, 0.25], ["Ni", "4c", 0, 0.3483, 0.25], ["Pt", "4c", 0, 0.5543, 0.25], ["Pt", "4c", 0, 0.7503, 0.25], ["Pt", "4c", 0, 0.9433, 0.25]], "relaxed_in": "r²SCAN", "starting_structure": "a calculated one from the Alexandria database"}, "values": {"mean_charges_e": {"Mn": 1.05, "Ni": 0.36, "Pt": -0.47}, "charges_of_unlike_sites_e": {"Pt1": -0.36, "Pt2": -0.67, "Pt3": -0.38}, "mean_basin_volumes_Å3": {"Mn": 9.5, "Ni": 10.4, "Pt": 16.9}}, "ground_state": {"method": "r²SCAN", "program": "our DFT code", "energy_above_hull_meV_per_atom": 20, "magnetic_order": "antiferromagnetic"}, "run_times": {"this_property": ["Our DFT code, r²SCAN single point with Bader charges (10 atoms, 640 k-points, spin-polarised): 87 s on 16 vCPUs (AMD EPYC)."]}}